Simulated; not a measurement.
{"formula": "Co3PaO6", "space_group": "P-1", "property": "magnetic ground state among collinear orders", "method": {"name": "r²SCAN+U (U = 2.3 eV on Co)", "program": "dft", "known_error": "On oxides and halides with a U in our tests, it told rightly whether a magnet has a net moment or is an antiferromagnet in 158 of 184, missed measured ordered moments by 0.3 μB on average, and gave an order to 10 of 11 that really have none."}, "notes": ["The moments are spins alone, and a site's is that within a sphere whose radius is about 0.4 of its atom's shortest bond.", "A label such as Co3 counts that element's sites, in the structure's order.", "The values with spin–orbit coupling rest on a further run, with no atom moved and the spins started along c. All the others leave it out.", "Few compounds of Pa have been made, so a missing competing phase is likelier than usual.", "In our tests on oxides, the gap in r²SCAN with a U missed measured ones by 0.5 eV on average, and was about as often too wide as too narrow."], "caution": "Some of these results are doubtful; see the notes after them.", "structure": {"cell": {"a": 5.648, "b": 6.055, "c": 6.014, "alpha": 59.47, "beta": 64.41, "gamma": 89.66}, "sites": [["Co", "1a", 0, 0, 0], ["Co", "1b", 0, 0, 0.5], ["Co", "1c", 0, 0.5, 0], ["Pa", "1h", 0.5, 0.5, 0.5], ["O", "2i", 0.1949, 0.1986, 0.5938], ["O", "2i", 0.2188, 0.7163, 0.5739], ["O", "2i", 0.2111, 0.2257, 0.0085]], "relaxed_in": "r²SCAN+U (U = 2.3 eV on Co)", "starting_structure": "a calculated one from the Alexandria database"}, "values": {"magnetic_order": "ferrimagnetic", "kind_of_order_is_decided_in_this_method": true, "net_moment_μB_per_formula_unit": 4.0, "magnetisation_T": 0.3, "site_moments_μB": {"Co3": 2.43, "Co2": 2.61, "Co1": -1.7, "Pa": 0.06, "O2": 0.09, "O3": 0.08}, "with_spin_orbit": {"sizes_of_spin_moments_μB": {"Co": {"from": 1.7, "to": 2.6}}, "net_spin_moment_μB_per_formula_unit": 3.99}, "without_it_on_the_same_k_points": {"sizes_of_spin_moments_μB": {"Co": {"from": 1.7, "to": 2.61}}, "net_spin_moment_μB_per_formula_unit": 4.0}, "list_of_orders": [{"order": "the ground state's order (spins opposed in none of the Co2–Co3 pairs at 2.99 Å, all of the Co1–Co2 pairs at 3.01 Å and all at 5.13 Å)", "energy_meV_per_magnetic_atom": -30}, {"order": "spins opposed in all of the Co2–Co3 pairs at 2.99 Å, none of the Co1–Co2 pairs at 3.01 Å and none at 5.13 Å", "energy_meV_per_magnetic_atom": -25}, {"order": "spins opposed in all of the Co2–Co3 pairs at 2.99 Å, none of the Co1–Co2 pairs at 3.01 Å and all at 5.13 Å", "energy_meV_per_magnetic_atom": -24}, {"order": "parallel spins", "energy_meV_per_magnetic_atom": 0}]}, "ground_state": {"method": "r²SCAN+U", "program": "dft", "energy_above_hull_meV_per_atom": 253}, "notes_on_the_results": {"notes": ["By their coarse meshes of k-points, the list's energies can be several meV off.", "Spins are opposed in all of the Co1–Co2 pairs at 3.01 Å and in all of the Co1–Co3 pairs at 3.03 Å.", "This is the lowest state found from 32 collinear starts. The list's distances and energies, per Co, are from rougher runs with fewer k-points, on one structure close to the final one. With the two compared states relaxed and with the full k-points, this state lies 28 meV per Co below parallel spins. The list leaves out further states, from −0.3 up.", "The electrons with a U may settle in several states, and this is the lowest that a search found in this cell."]}}